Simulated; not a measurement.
{"formula": "ZrPd2Au", "space_group": "I4/mmm", "property": "optical response and colour of a metal", "method": {"name": "r²SCAN", "program": "dft", "known_error": "In our tests on 21 metals, its reflectance near 633 nm missed the measured one by 4 percentage points in the median, but by 19 to 28 in copper, TiN and AuAl₂, and in an earlier test by 38 in VN."}, "notes": ["The spectrum is that of independent particles, without local fields or spin–orbit coupling. The free electrons' damping isn't calculated, but taken as 0.1 eV. The transitions between bands are smeared by 0.1 eV, and their lifetimes, which would smooth peaks and dips, are left out.", "A reflectance is a flat surface's at normal incidence, and the colour is that of its mirror reflection in daylight. They and ε are means over polarisations. The film is free-standing and has that mean ε, and the sunlight is AM1.5G. The sphere is far smaller than the wavelength, and a value for a range is a mean over photon energy.", "r²SCAN puts the filled d bands of Au too high, so any transitions from them begin too low, in a true metal by some tenths of an eV.", "The lowest plasmon is taken as the first energy at which ε₁ rises through zero with an ε₂ under 2, or under 5 if that zero is sharp. The strongest peak of energy loss can lie far higher. Over 8 eV ε₁ often grazes zero, so the plasmon can be many eV wide, and another zero could have counted. Its energy hasn't been tested against measurement."], "values": {"unscreened_plasma_energy_of_free_electrons_eV": 4.55, "least_unscreened_plasma_energy_over_polarisations_eV": 4.32, "polarisation_of_plasmon_and_onset": "none, as they are those of the mean ε", "lowest_plasmon_eV": 11.87, "interband_onset_eV": null, "reflectance_percent": {"450 nm": 55, "550 nm": 53, "633 nm": 53, "650 nm": 52}, "permittivity_at_633_nm": {"ε1": 16, "ε2": 25}, "interband_ε2": {"0.5 eV": 0.88, "0.75 eV": 4.0, "1 eV": 8.0, "1.25 eV": 11, "1.5 eV": 15, "2 eV": 26, "3 eV": 18, "5 eV": 10}, "colour_CIELAB": {"L*": 78, "a*": 0, "b*": -1, "C*": 1}, "sunlight_absorbed_by_an_opaque_piece_percent": 49, "daylight_through_a_10_nm_film_percent": 17, "width_of_hyperbolic_range_eV": 0.0, "absorption_of_a_small_sphere_in_water_um2_per_um3": {"400 to 700 nm": 9.7, "700 to 1350 nm": 3.6}, "mean_interband_ε2_from_800_to_2500_nm": 7.9}, "structure": {"cell": {"a": 4.061, "c": 8.109}, "sites": [["Zr", "2a", 0, 0, 0], ["Pd", "4d", 0, 0.5, 0.25], ["Au", "2b", 0, 0, 0.5]], "relaxed_in": "r²SCAN", "starting_structure": "a calculated one from the Alexandria database"}, "ground_state": {"method": "r²SCAN", "program": "dft", "energy_above_hull_meV_per_atom": 2, "magnetic_order": "none"}, "notes_on_the_results": {"notes": ["The free electrons' plasma energy is 4.55 eV (4.7 across c and 4.3 along c). The mean ε₁ first rises through zero at 0.84 eV, but with an ε₂ of 9.3 that is too damped to count as a plasmon. The lowest zero that is sharp, or has little loss, is the plasmon at 11.87 eV.", "Up to 8 eV, the mean ε₂ of the transitions between bands has local peaks of 26 at 2.1 eV and 21 at 4.4 eV. It is already over 1 at 0.3 eV, the lowest energy that is looked at, so no onset is given. But it falls under 1 higher up. Counting only energies below 5 eV, it stays there longest from 0.36 eV, and that stretch ends at 0.56 eV. A clear window, in which it stays under 1 just above the plasmon, is looked for only where the plasmon lies under 5 eV.", "At 633 nm, depending on the polarisation, it reflects 54% across c and 50% along c, a contrast of 4 points.", "Between 0.5 and 5 eV, a small sphere of it in water absorbs with its most prominent peak at 0.80 eV, where its cross-section for each volume is 9.6 μm² per μm³ and ε is −3.5 + 7.0i for the polarisation that absorbs most. By 5 eV that cross-section has risen further, to 51. The sphere's plasmon needs ε₁ near −3.5 and a small ε₂.", "From 3.71 eV to 4.37 eV, ε₁ is negative for one polarisation and positive for another, and that is the widest of several such stretches. But to count as hyperbolic it has to be larger in size than ε₂ in both, and no such range is 0.05 eV wide. Within that stretch it comes nearest at 4.32 eV, where ε is −2.8 + 15i across c and 6.1 + 32i along c."]}, "run_times": {"this_property": ["r²SCAN single point with independent-particle optics (4 atoms, 864 k-points, 36 empty bands, k·p interpolation between the k-points): 2.8 min on 4 vCPUs (AMD EPYC)."]}}